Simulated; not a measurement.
{"formula": "Cs2RbMgF5", "space_group": "Immm", "property": "Bader charges", "method": {"name": "r²SCAN, with Bader's analysis of the density", "program": "our DFT code", "known_error": "In our tests on over 100 crystals, our DFT code's and VASP's mean charges of an element differed by 0.01 e in the median, and by about 0.3 e at most, in perchlorates, where our DFT code's match a calculation with all the electrons."}, "notes": ["A Bader charge is not an oxidation state: in a salt it's usually smaller, and in an alloy it also counts how the atoms share the space.", "Our own script averages the atoms' charges, and gives any maximum of the density on a bond between two like atoms of a non-metal or metalloid to those atoms.", "The remaining notes are on the crystal's structure and ground state.", "The gap of a halide in r²SCAN is typically 25 to 35% too narrow, by our tests."], "structure": {"cell": {"a": 4.072, "b": 6.352, "c": 13.598}, "sites": [["Cs", "4i", 0, 0, 0.2832], ["Rb", "2b", 0, 0.5, 0.5], ["Mg", "2d", 0.5, 0, 0.5], ["F", "2c", 0.5, 0.5, 0], ["F", "8l", 0, 0.2751, 0.1048]], "relaxed_in": "r²SCAN", "starting_structure": "a calculated one from the Alexandria database"}, "values": {"mean_charges_e": {"Cs": 0.89, "Rb": 0.91, "Mg": 1.79, "F": -0.89}, "mean_basin_volumes_Å3": {"Cs": 32.9, "Rb": 26.8, "Mg": 4.6, "F": 15.7}}, "ground_state": {"method": "r²SCAN", "program": "our DFT code", "energy_above_hull_meV_per_atom": 35, "magnetic_order": "none"}, "run_times": {"this_property": ["Our DFT code, r²SCAN single point with Bader charges (9 atoms, 240 k-points): 18 s on 4 vCPUs (Intel Xeon)."]}}